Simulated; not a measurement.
{"formula": "La3NiGa10", "space_group": "Pmmm", "property": "optical response and colour of a metal", "method": {"name": "r²SCAN", "program": "dft", "known_error": "In our tests on 21 metals, its reflectance near 633 nm missed the measured one by 4 percentage points in the median, but by 19 to 28 in copper, TiN and AuAl₂, and in an earlier test by 38 in VN."}, "notes": ["The spectrum is that of independent particles, without local fields or spin–orbit coupling. The free electrons' damping isn't calculated, but taken as 0.1 eV. The transitions between bands are smeared by 0.1 eV, and their lifetimes, which would smooth peaks and dips, are left out.", "A reflectance is a flat surface's at normal incidence, and the colour is that of its mirror reflection in daylight. They and ε are means over polarisations. The film is free-standing and has that mean ε, and the sunlight is AM1.5G. The sphere is far smaller than the wavelength, and a value for a range is a mean over photon energy.", "r²SCAN misplaces the f levels of La, so the transitions from or to them are unreliable.", "The lowest plasmon is taken as the first energy at which ε₁ rises through zero with an ε₂ under 2, or under 5 if that zero is sharp. The strongest peak of energy loss can lie far higher. Over 8 eV ε₁ often grazes zero, so the plasmon can be many eV wide, and another zero could have counted. Its energy hasn't been tested against measurement."], "structure": {"cell": {"a": 4.296, "b": 4.345, "c": 15.283}, "sites": [["La", "1a", 0, 0, 0], ["La", "2s", 0.5, 0, 0.2543], ["Ni", "1d", 0.5, 0, 0.5], ["Ga", "2q", 0, 0, 0.4166], ["Ga", "2r", 0, 0.5, 0.1594], ["Ga", "2r", 0, 0.5, 0.3193], ["Ga", "2t", 0.5, 0.5, 0.0814], ["Ga", "2t", 0.5, 0.5, 0.4167]], "relaxed_in": "r²SCAN", "starting_structure": "a calculated one, made by putting other elements into a structure from the Materials Project or the Crystallography Open Database and relaxing it with the learned potential PET-OMat"}, "values": {"unscreened_plasma_energy_of_free_electrons_eV": 3.34, "least_unscreened_plasma_energy_over_polarisations_eV": 2.0, "polarisation_of_plasmon_and_onset": "along b", "lowest_plasmon_eV": 13.81, "interband_onset_eV": null, "reflectance_percent": {"450 nm": 52, "550 nm": 54, "633 nm": 56, "650 nm": 56}, "permittivity_at_633_nm": {"ε1": 1.8, "ε2": 24}, "interband_ε2": {"0.5 eV": 38, "0.75 eV": 33, "1 eV": 32, "1.25 eV": 33, "1.5 eV": 27, "2 eV": 23, "3 eV": 19, "5 eV": 8.3}, "colour_CIELAB": {"L*": 78, "a*": 1, "b*": 1, "C*": 1}, "sunlight_absorbed_by_an_opaque_piece_percent": 43, "daylight_through_a_10_nm_film_percent": 20, "width_of_hyperbolic_range_eV": 0.0, "absorption_of_a_small_sphere_in_water_um2_per_um3": {"400 to 700 nm": 12, "700 to 1350 nm": 4.3}, "mean_interband_ε2_from_800_to_2500_nm": 33}, "ground_state": {"method": "r²SCAN", "program": "dft", "energy_above_hull_meV_per_atom": 0, "magnetic_order": "none"}, "notes_on_the_results": {"notes": ["The free electrons' plasma energy is 3.34 eV (3.8 along a, 3.9 along b and 2.0 along c). The plasmon is given for light polarised along b, where the crystal conducts best. That polarisation's ε₁ first rises through zero at 0.71 eV, but with an ε₂ of 27 that is too damped to count as a plasmon. The lowest zero that is sharp, or has little loss, is the plasmon at 13.81 eV.", "For light polarised along b, the ε₂ of the transitions between bands is already over 1 at 0.3 eV, the lowest energy that is looked at, so no onset is given. A clear window, in which it stays under 1 just above the plasmon, is looked for only where the plasmon lies under 5 eV.", "At 633 nm, depending on the polarisation, it reflects 57% along a, 55% along b and 55% along c, a contrast of 2 points.", "The absorption of a small sphere of it in water has no strong, clear peak between 0.5 and 5 eV, but rises to 65 μm² per μm³ by 5 eV. The sphere's plasmon needs ε₁ near −3.5 and a small ε₂.", "From 0.3 eV, the lowest energy that is looked at, to 0.70 eV, ε₁ is negative for one polarisation and positive for another, and that is the widest of several such stretches. But to count as hyperbolic it has to be larger in size than ε₂ in both, and no such range is 0.05 eV wide. Within that stretch it comes nearest at 0.47 eV, where ε is −27 + 53i along a, −35 + 36i along b and 24 + 57i along c."]}, "run_times": {"this_property": ["r²SCAN single point with independent-particle optics (14 atoms, 196 k-points, 98-point k-mesh for the optics, 215 bands, k·p interpolation between the k-points): 3.1 min on 4 vCPUs (AMD EPYC)."]}}